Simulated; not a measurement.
{"formula": "SrAg3In2", "space_group": "P6_3/mmc", "property": "optical response and colour of a metal", "method": {"name": "r²SCAN", "program": "dft", "known_error": "In our tests on 21 metals, its reflectance near 633 nm missed the measured one by 4 percentage points in the median, but by 19 to 28 in copper, TiN and AuAl₂, and in an earlier test by 38 in VN."}, "notes": ["The spectrum is that of independent particles, without local fields or spin–orbit coupling. The free electrons' damping isn't calculated, but taken as 0.1 eV. The transitions between bands are smeared by 0.1 eV, and their lifetimes, which would smooth peaks and dips, are left out.", "A reflectance is a flat surface's at normal incidence, and the colour is that of its mirror reflection in daylight. They and ε are means over polarisations. The film is free-standing and has that mean ε, and the sunlight is AM1.5G. The sphere is far smaller than the wavelength, and a value for a range is a mean over photon energy. The dip is the lowest clear local minimum from 390 to 750 nm, and its place is only rough.", "r²SCAN puts the filled d bands of Ag too high, so any transitions from them begin too low, in a true metal by some tenths of an eV.", "The lowest plasmon is taken as the first energy at which ε₁ rises through zero with an ε₂ under 2, or under 5 if that zero is sharp. The strongest peak of energy loss can lie far higher. Over 8 eV ε₁ often grazes zero, so the plasmon can be many eV wide, and another zero could have counted. Its energy hasn't been tested against measurement."], "caution": "The crystal's structure or ground state is in some doubt; see the notes after the results.", "structure": {"cell": {"a": 4.767, "c": 14.66}, "sites": [["Sr", "2b", 0, 0, 0.25], ["Ag", "2a", 0, 0, 0], ["Ag", "4f", "1/3", "2/3", 0.0943], ["In", "4f", "1/3", "2/3", 0.6013]], "relaxed_in": "r²SCAN", "starting_structure": "a calculated one from the Alexandria database"}, "values": {"unscreened_plasma_energy_of_free_electrons_eV": 5.4, "least_unscreened_plasma_energy_over_polarisations_eV": 4.24, "polarisation_of_plasmon_and_onset": "across c", "lowest_plasmon_eV": 8.71, "interband_onset_eV": null, "reflectance_percent": {"450 nm": 61, "550 nm": 62, "633 nm": 68, "650 nm": 69}, "permittivity_at_633_nm": {"ε1": -8.2, "ε2": 18}, "dip_in_reflectance": {"wavelength_nm": 480, "reflectance_percent": 59}, "interband_ε2": {"0.5 eV": 43, "0.75 eV": 42, "1 eV": 25, "1.25 eV": 23, "1.5 eV": 17, "2 eV": 17, "3 eV": 9.4, "5 eV": 3.9}, "plasmonic_quality_−ε1/ε2_at_633_nm": 0.45, "colour_CIELAB": {"L*": 83, "a*": 4, "b*": 2, "C*": 4}, "sunlight_absorbed_by_an_opaque_piece_percent": 32, "daylight_through_a_10_nm_film_percent": 27, "width_of_hyperbolic_range_eV": 0.05, "absorption_of_a_small_sphere_in_water_um2_per_um3": {"400 to 700 nm": 19, "700 to 1350 nm": 4.3}, "mean_interband_ε2_from_800_to_2500_nm": 30}, "ground_state": {"method": "r²SCAN", "program": "dft", "energy_above_hull_meV_per_atom": 64, "magnetic_order": "none"}, "notes_on_the_results": {"notes": ["The free electrons' plasma energy is 5.40 eV (5.9 across c and 4.2 along c). The plasmon is given for light polarised across c, where the crystal conducts best. With the transitions between bands, the lowest plasmon lies at 8.71 eV, where that polarisation's ε₁ rises through zero and ε₂, with the free electrons' part, is 1.2.", "Up to 8 eV, the mean ε₂ of the transitions between bands has a local peak of 4.0 at 4.8 eV. For light polarised across c, the ε₂ of the transitions between bands is already over 1 at 0.3 eV, the lowest energy that is looked at, so no onset is given. A clear window, in which it stays under 1 just above the plasmon, is looked for only where the plasmon lies under 5 eV.", "At 633 nm, depending on the polarisation, it reflects 71% across c and 64% along c, a contrast of 7 points.", "Between 0.5 and 5 eV, a small sphere of it in water absorbs with its most prominent peak at 4.20 eV, where its cross-section for each volume is 128 μm² per μm³ and ε is −3.1 + 2.9i for the polarisation that absorbs most. The sphere's plasmon needs ε₁ near −3.5 and a small ε₂.", "From 1.16 eV to 1.21 eV the crystal is hyperbolic: ε₁ is negative for one polarisation and positive for another, and in both larger in size than ε₂. The loss matters least at 1.19 eV, where ε is −33 + 31i across c and 16 + 15i along c. Its lower end is set by the negative ε₁, and just beyond it ε is −33 + 33i across c. Its upper end is set by the positive ε₁, and just beyond it ε is 17 + 18i along c.", "The remaining notes are on the crystal's structure and ground state.", "The crystal's relaxation moved far from the starting structure."]}, "run_times": {"this_property": ["r²SCAN single point with independent-particle optics (12 atoms, 243 k-points, 187 bands, k·p interpolation between the k-points): 69 s on 4 vCPUs (AMD EPYC)."]}}